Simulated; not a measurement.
{"formula": "CeIrSi3", "space_group": "I4mm", "property": "Bader charges", "method": {"name": "r²SCAN, with Bader's analysis of the density", "program": "our DFT code", "known_error": "In our tests on over 100 crystals, our DFT code's and VASP's mean charges of an element differed by 0.01 e in the median, and by about 0.3 e at most, in perchlorates, where our DFT code's match a calculation with all the electrons."}, "notes": ["Sites are numbered by element in the order of the structure's list, and are given only where an element's atoms differ by 0.05 e or more.", "A Bader charge is not an oxidation state: in a salt it's usually smaller, and in an alloy it also counts how the atoms share the space.", "Our own script averages the atoms' charges, and gives any maximum of the density on a bond between two like atoms of a non-metal or metalloid to those atoms.", "Electrons between the atoms, as in an electride, count as an atom's unless the density has a maximum there.", "The values leave out spin–orbit coupling.", "The remaining notes are on the crystal's structure and ground state.", "r²SCAN leaves the 4f electron of trivalent Ce at the Fermi level, which can make an insulator a metal. A partly filled 4f shell has several states in r²SCAN, and a calculation can end in one that is up to 0.1 eV per atom above the lowest.", "r²SCAN can give a metal moments that are too large, or that the real one lacks, and can choose the wrong order."], "values": {"mean_charges_e": {"Ce": 1.56, "Ir": -2.34, "Si": 0.26}, "charges_of_unlike_sites_e": {"Si1": -0.24, "Si2": 0.51}, "mean_basin_volumes_Å3": {"Ce": 19.3, "Ir": 25.0, "Si": 14.6}}, "structure": {"cell": {"a": 4.238, "c": 9.822}, "sites": [["Ce", "2a", 0, 0, 0], ["Ir", "2a", 0, 0, 0.3423], ["Si", "2a", 0, 0, 0.5828], ["Si", "4b", 0, 0.5, 0.2335]], "relaxed_in": "r²SCAN", "starting_structure": "a calculated one from the Materials Project"}, "ground_state": {"method": "r²SCAN", "program": "our DFT code", "energy_above_hull_meV_per_atom": 0, "magnetic_order": "antiferromagnetic"}, "run_times": {"this_property": ["Our DFT code, r²SCAN single point with Bader charges (10 atoms, 576 k-points, spin-polarised): 2.3 min on 16 vCPUs (AMD EPYC)."]}}